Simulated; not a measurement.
{"formula": "AgB2AsO6", "space_group": "C2/c", "property": "relaxed structure and formation energy", "method": {"name": "r²SCAN+rVV10", "program": "dft", "known_error": "On layered crystals in our tests, it missed measured formation enthalpies by 0.08 eV per atom and volumes by 1.9% on average. Its competing phases and elements may have used any of our builds. Put on one zero, their energies agreed within 0.13 meV per atom in nine of ten, but about one magnetic run in fifty ended in another state."}, "notes": ["A learned potential took the relaxation's first steps, and DFT finished it. No distortion of lower symmetry was looked for, except any that an order of spins or orbitals brings, so the crystal may be unstable against one.", "The hull is built from a list of measured and predicted phases of these elements, in the same method. Most of those were relaxed by a learned potential and then loosely by DFT, which in a few left the potential's cell as it was.", "In our tests the cohesive energies of 22 transition metals missed by 0.4 eV per atom on average, and a compound carries its elements' errors in proportion.", "A label such as O1 counts that element's sites, in the structure's order.", "Our list of phases has no other structure of this formula, so none was compared.", "r²SCAN+rVV10 puts Cu's and Ag's filled d levels too high, so such a compound's gap is typically 0.8 to 1.5 eV too narrow, and can close."], "structure": {"cell": {"a": 10.097, "b": 10.726, "c": 4.6, "beta": 110.75}, "sites": [["Ag", "4e", 0, 0.0687, 0.25], ["B", "8f", 0.1917, 0.4544, 0.07], ["As", "4e", 0, 0.7279, 0.25], ["O", "8f", 0.0833, 0.3743, 0.0543], ["O", "8f", 0.118, 0.1905, 0.6572], ["O", "8f", 0.2398, 0.4686, 0.824]], "relaxed_in": "r²SCAN+rVV10", "before_relaxation": {"source": "a calculated one from the Alexandria database", "space_group": "C2/c", "cell": {"a": 11.073, "b": 10.892, "c": 4.7, "beta": 110.05}, "sites": [["Ag", "4e", 0, 0.0663, 0.25], ["B", "8f", 0.1759, 0.4566, 0.0603], ["As", "4e", 0, 0.7314, 0.25], ["O", "8f", 0.0816, 0.3711, 0.0491], ["O", "8f", 0.107, 0.1859, 0.6474], ["O", "8f", 0.2201, 0.474, 0.8199]]}}, "values": {"formation_energy_eV_per_atom": -1.713, "energy_above_hull_meV_per_atom": 105, "cohesive_energy_eV_per_atom": 5.31, "band_gap_eV": 2.17, "gap_is_direct": false, "least_direct_gap_eV": 2.2, "density_g_per_cm3": 4.28, "volume_Å3_per_atom": 11.65, "magnetic_order": "none", "dimensions_of_bonding": 2, "is_polar": false, "nearest_neighbours_Å": {"B–O": 1.37, "As–O": 1.65, "Ag–O": 2.25}, "neighbours": {"Ag": "6 O (2 at 2.25, 2 at 2.80 and 2 at 2.87 Å, the nearest two 109° apart) and 2 Ag at 2.73 Å [2 more O at 3.11 Å]", "B": "3 O (2 at 1.37 and 1 at 1.39 Å)", "As": "4 O (2 at 1.65 and 2 at 1.74 Å) [AsO₄ tetrahedron, angles 102 to 116°]", "O1": "1 B at 1.37 Å and 1 As at 1.74 Å (B–O–As 126°)", "O2": "1 As at 1.65 Å and 1 Ag at 2.25 Å (As–O–Ag 108°)", "O3": "2 B at 1.37 and 1.39 Å (130° apart) and 2 Ag at 2.80 and 2.87 Å"}, "shortest_distances_of_other_pairs_Å": {"Ag–As": 3.17, "Ag–B": 3.17}, "lowest_mixture_of_other_formulas": [{"formula": "AgB3O5", "space_group": "Pna2_1", "share_of_atoms": 0.45, "formation_energy_eV_per_atom": -2.22, "structure_is_from": "the Materials Project"}, {"formula": "BAsO4", "space_group": "I-4", "share_of_atoms": 0.3, "formation_energy_eV_per_atom": -1.865, "structure_is_from": "the Materials Project"}, {"formula": "AgAsO3", "space_group": "R-3", "share_of_atoms": 0.25, "formation_energy_eV_per_atom": -1.037, "structure_is_from": "the Materials Project"}], "energy_above_that_mixture_meV_per_atom": 105}, "notes_on_the_results": {"notes": ["Through its 6 O, Ag shares edges with 2 Ag and 2 B, and corners with 4 B and 2 As. Through its 3 O, B shares an edge with 1 Ag, and corners with 2 Ag, 2 B (B–O–B 130°) and 1 As. Through its 4 O, As shares corners with 2 Ag and 2 B.", "The strongest bonds, judged by their lengths, form layers, and the shortest contact between those is B–O at 2.44 Å. The longer bonds between the layers would make it count as three-dimensional if all were about 0.1 Å shorter, so calling it layered says little about how firmly the layers hold.", "The formation energy is relative to fcc Ag, α-rhombohedral B, grey As and O₂ molecules.", "No moments survive from a start with parallel spins.", "The band gap is indirect, from the zone-boundary point k = (0, 1, 0) to Γ. The least direct gap lies at Γ. Here k is in the reciprocal axes of the conventional cell."]}, "run_times": {"relaxation_and_ground_state": ["The learned potential PET-MAD, first guess at the structure, which DFT may not use (20 atoms): 15 s on 4 vCPUs (AMD EPYC).", "r²SCAN+rVV10 single point (20 atoms, 36 k-points, spin-polarised): 11 s on 16 vCPUs (AMD EPYC).", "r²SCAN+rVV10 relaxation, 2 runs (20 atoms): 11 s (200 k-points, 2 steps) and 13 s (36 k-points, 9 steps) on 16 vCPUs (AMD EPYC).", "r²SCAN+rVV10 single point with band energies (20 atoms, 45 k-points, bands at 95 k-points): 11 s on 16 vCPUs (AMD EPYC).", "r²SCAN+rVV10 single point with band energies (20 atoms, 45 k-points, bands at 10 k-points): 13 s on 4 vCPUs (AMD EPYC).", "Together these used 14 vCPU-minutes."]}}